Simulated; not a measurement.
{"formula": "Rb2Fe2O(AsO4)2", "space_group": "Pnma", "property": "magnetic ground state among collinear orders", "method": {"name": "r²SCAN+U (U = 2.5 eV on Fe)", "program": "dft", "known_error": "On oxides and halides with a U in our tests, it told rightly whether a magnet has a net moment or is an antiferromagnet in 158 of 184, missed measured ordered moments by 0.3 μB on average, and gave an order to 10 of 11 that really have none. Its competing phases and elements may have used any of our builds. Put on one zero, their energies agreed within 0.13 meV per atom in nine of ten, but about one magnetic run in fifty ended in another state."}, "notes": ["The moments are spins alone, and a site's is that within a sphere whose radius is about 0.4 of its atom's shortest bond.", "A label such as Fe1 counts that element's sites, in the structure's order.", "In our tests on oxides, the gap in r²SCAN with a U missed measured ones by 0.5 eV on average, and was about as often too wide as too narrow."], "caution": "Some of these results are doubtful; see the notes after them.", "structure": {"cell": {"a": 8.579, "b": 5.809, "c": 18.63}, "sites": [["Rb", "4c", -0.036, 0.25, 0.2309], ["Rb", "4c", 0.3936, 0.25, 0.8642], ["Fe", "4a", 0, 0, 0], ["Fe", "4c", 0.2844, 0.25, 0.0658], ["As", "4c", 0.176, 0.25, 0.444], ["As", "4c", 0.3204, 0.25, 0.6429], ["O", "4c", 0.0605, 0.25, 0.0626], ["O", "4c", 0.1832, 0.25, 0.355], ["O", "4c", 0.415, 0.25, 0.7199], ["O", "4c", 0.4596, 0.25, 0.5755], ["O", "4c", 0.4916, 0.25, 0.0253], ["O", "8d", 0.2036, 0.0125, 0.6342], ["O", "8d", 0.2327, 0.5104, 0.978]], "relaxed_in": "r²SCAN+U (U = 2.5 eV on Fe)", "starting_structure": "a calculated one from the Materials Project"}, "values": {"magnetic_order": "antiferromagnetic", "kind_of_order_is_decided_in_this_method": true, "net_moment_μB_per_formula_unit": 0.0, "site_moments_μB": {"Fe1": [3.94, -3.94], "Fe2": [3.93, -3.93], "O1": [0.11, -0.11], "O4": [0.14, -0.14], "O5": [0.07, -0.07], "O6": [0.09, -0.09]}, "list_of_orders": [{"order": "the ground state's order (spins opposed in none of the Fe1–Fe1 pairs at 2.90 Å, all of the Fe1–Fe2 pairs at 3.08 Å, none of the Fe2–Fe2 pairs at 5.27 Å and all at 8.15 Å)", "energy_meV_per_magnetic_atom": -39}, {"order": "spins opposed in none of the Fe1–Fe1 pairs at 2.90 Å, all of the Fe1–Fe2 pairs at 3.08 Å, none of the Fe2–Fe2 pairs at 5.27 Å and none at 8.15 Å", "energy_meV_per_magnetic_atom": -39}, {"order": "spins opposed in half of the Fe1–Fe1 pairs at 2.90 Å, 3/4 of the Fe1–Fe2 pairs at 3.08 Å, half of the Fe2–Fe2 pairs at 5.27 Å and none at 8.15 Å", "energy_meV_per_magnetic_atom": -36}, {"order": "spins opposed in all of the Fe1–Fe1 pairs at 2.90 Å, half of the Fe1–Fe2 pairs at 3.08 Å, none of the Fe2–Fe2 pairs at 5.27 Å and half at 8.15 Å", "energy_meV_per_magnetic_atom": -26}, {"order": "parallel spins", "energy_meV_per_magnetic_atom": 0}]}, "ground_state": {"method": "r²SCAN+U", "program": "dft", "energy_above_hull_meV_per_atom": 0}, "notes_on_the_results": {"notes": ["By their coarse meshes of k-points, the list's energies can be several meV off.", "Spins are parallel out to 2.90 Å, and opposed in all of the Fe1–Fe2 pairs at 3.09 Å. The spins form alternating (001) layers, 1.2 to 6.9 Å apart.", "This is the lowest state found from 30 collinear starts. The list's distances and energies, per Fe, are from rougher runs with fewer k-points, on the structure relaxed from parallel spins. With the two compared states relaxed and with the full k-points, this state lies 45 meV per Fe below parallel spins. The list leaves out further states, from −34 up.", "By our own fit to the orders' energies, the Fe1–Fe1 pairs at 2.90 Å favour opposed spins, yet this order has them parallel. So a non-collinear order, which this search leaves out, may be lower."]}}